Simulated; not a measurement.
{"formula": "ZnV2O6", "space_group": "Pbcn", "property": "point defect", "of": {"defect": "Nd on Zn's site"}, "method": {"name": "r²SCAN supercell at one k-point, searched from several starting structures in PBEsol, corrected for its size, and set against HSE06's band edges, with the 4f electrons of Nd held in the core, as many as Nd³⁺ has", "program": "VASP 6.6.1, with our DFT code for the band edges and the permittivity, and pydefect 0.10.1 for the correction", "known_error": "This sort of defect wasn't checked systematically, but donors' levels deeper than 0.1 eV were 0.4 eV from measured ones on average, and anion vacancies' 0.6 eV; any level at which the 4f shell of Nd gains or loses an electron is missing, and so is any charge that needs one; formation energies were 0.5 eV off for Schottky and Frenkel pairs, nearly all in halides, and a like calculation of neutral oxygen vacancies was 0.8 eV off."}, "notes": ["Charges from +1 to −1 were calculated, in a supercell of 144 atoms whose images lie 11.1 Å apart. There, at one mean-value k-point, away from Γ, VASP relaxed ten defect structures with PBEsol, and then, with r²SCAN, the best at each charge that the defect held. A relaxation stops, often at its first step in the second functional, once it is predicted to gain under 4 meV more in the first or 8 meV in the second, and that gain is counted. One that runs out of steps may have up to 50 meV left. The size correction (after Kumagai and Oba) uses a static permittivity of 22 to 34 by axis.", "Only the nearest neighbours are listed, so longer bonds may be left out. In such a compound of V, HSE06's gap may be too wide as well as too narrow, and the levels' depths err with it. The edges' error also passes into the formation energies of charged states, and of those with a shallow or localised carrier.", "The remaining notes are on the crystal's structure and ground state.", "In our tests on thirteen oxides of pentavalent V, the gap in r²SCAN was from 13% narrower than the measured one to 30% wider, and more often wider."], "caution": "Some of these results are doubtful; see the notes after them.", "structure": {"cell": {"a": 13.515, "b": 5.589, "c": 4.778}, "sites": [["Zn", "4c", 0, 0.188, 0.25], ["V", "8d", 0.1627, 0.3158, 0.7464], ["O", "8d", 0.0837, 0.1247, 0.5988], ["O", "8d", 0.0984, 0.3997, 0.0516], ["O", "8d", 0.2467, 0.3644, 0.4046]], "relaxed_in": "r²SCAN", "starting_structure": "a calculated one from the Materials Cloud three-dimensional crystals database, as copied in the data set Massive Atomic Diversity"}, "values": {"host_band_gap_eV": 3.51, "stable_charges": [1, 0], "transition_levels": [{"charges": "+1/0", "above_valence_band_eV": 2.87, "below_conduction_band_eV": 0.64}], "formation_energy_with_fermi_level_at_valence_band_top_eV": {"+1": -0.89, "0": 1.98}, "formation_energy_with_fermi_level_in_mid_gap_eV": 0.87, "growth_for_these_energies": {"favours_the_defect": "most", "chemical_potentials_from_elements_at_0_K_eV": {"Nd": -8.73, "Zn": -2.27}, "in_equilibrium_with": ["the phases into which the crystal would decompose, in its place", "solid Zn₂V₂O₇ from the Materials Project", "solid V₂O₅ from our own calculations", "solid V₆O₁₃ from the Materials Project", "solid NdVO₄ from the Materials Project"]}, "unpaired_electrons_outside_4f_shells": {"+1": 0, "0": 1}, "capture_of_a_carrier": {"charge_before": 0, "captures": "hole", "zero_phonon_line_eV": 2.87, "relaxation_energy_eV": 0.25, "mean_phonon_energy_meV": 84, "huang_rhys_factor": 2.9, "classical_barrier_to_nonradiative_capture_eV": 6.96, "emission_peak_if_radiative_eV": 2.62, "emission_width_at_300_K_eV": 0.35}}, "ground_state": {"method": "r²SCAN", "program": "our DFT code", "energy_above_hull_meV_per_atom": 11, "magnetic_order": "none"}, "notes_on_the_results": {"notes": ["Aligned by the mean electrostatic potential, HSE06's valence-band top lies 0.64 eV below r²SCAN's, and its conduction-band bottom 0.45 eV above r²SCAN's, whose gap is 2.41 eV with the supercell's settings. Unless it is said below, a deep level stays put while those edges move, so its depth changes by that edge's shift.", "At a charge of +1, it has 8 O at 2.21 to 2.69 Å, where Zn had 6 O at 2.02 to 2.20 Å. At a charge of 0, with one unpaired electron and 43% of the atoms' spin on two V, it has 8 O at 2.21 to 2.67 Å, where Zn had 6 O at 2.02 to 2.20 Å.", "These energies put the crystal 11 meV per atom above its competing phases of other formulas, which is within the functional's error, so it is taken as level with them, which narrows the chemical potentials' range or fixes them.", "At a charge of 0 the defect can capture a hole from the valence-band top, which frees 2.87 eV. The atoms then move, by 0.8 amu^½ Å in mass-weighted distance, and give 0.25 eV to phonons, so the emission peaks at 2.62 eV. Of that relaxation, 0.15 eV is the correction for the cell's size, mostly for the ions' polarisation beyond it. The motion and its forces are only those within the cell. By the forces that set off that motion, the phonons' mean energy is 84 meV, and so the Huang–Rhys factor is 2.9. That makes the band 0.34 eV wide at half its height in the cold, and 0.35 eV at 300 K. The two states' parabolas cross 7.0 eV up, which is the classical barrier to capture without light. Any error in HSE06's gap passes into these energies. Stiff modes rule the phonons' mean energy, so the Huang–Rhys factor is a lower bound. This isn't the light of a transition within Nd's own d or f shells, which wasn't calculated. The hole is taken from its band's edge, though by this method it first traps itself in this crystal, by 0.33 eV, which would lower the zero-phonon line by as much. In our tests in GaN, this method's emission peaks were 0.15 to 0.9 eV too low.", "The 4f electrons of Nd are held in the core, so any band edge, level or trapping that they would bring is left out. At a charge of −1 the extra electrons spread widely from each of the search's usual starting structures that settled in PBEsol, whose conduction band lies too low. A DX centre isn't ruled out.", "O₂ is taken as no richer than at 1000 K and 1 bar, and all else is at 0 K. With the Fermi level less than 0.89 eV above the valence-band top its energy is below zero, so it would form until it had pushed the Fermi level back.", "The remaining notes are on the crystal's structure and ground state.", "Another structure of this formula, one from the Materials Project in space group C2/m, lies 6 meV per atom below the crystal."]}, "run_times": {"this_property": ["Our DFT code, r²SCAN single point (36 atoms, 24 k-points): 17 s on 4 vCPUs (AMD EPYC).", "Our DFT code, HSE06 single point with band energies (36 atoms, 24 k-points, bands at 6 k-points): 4.4 min on 16 vCPUs (AMD EPYC).", "Our DFT code, r²SCAN single point with band energies (36 atoms, 64 k-points, bands at 4 k-points): 8 s on 16 vCPUs (AMD EPYC).", "Our DFT code, r²SCAN DFPT Γ-point phonons, permittivity and Born charges with their ground state (36 atoms, 40 k-points, further k-points of its own for the field's response): 1.8 min on 16 vCPUs (AMD EPYC).", "pydefect, finite-size charge corrections, 19 runs: 2 to 6 s each on 4 vCPUs, summing to 65 s.", "Its runs, timed or not, include those on the perfect crystal, and any on an element, but not those behind its hull of competing phases."]}}